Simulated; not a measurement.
{"material": "amorphous SiO₂/largely crystalline HfO₂ with an oxide layer of Bi", "family": "dipole layers between amorphous silica and largely crystalline hafnia", "design": {"dopant": "Bi", "codopant": null, "share": 50}, "added_cations_1e14_per_cm2": {"Bi": 7.26}, "method": "Learned potentials made this structure. NEP89 quenched the two films, and PET-MAD relaxed them, and then, with every mass set to 25 u, melted the middle of the stack at 5000 K, held it at 3200 K for 4.5 ps, cooled it to 1400 K in 9 ps and then to 100 K, and relaxed it. r²SCAN at 500 eV (PAW, Γ point, dipole correction) then relaxed it for up to 12 steps, towards 0.12 eV/Å. Atoms tagged 0 stayed where the potentials put them, and those tagged 2 moved as one body. The undoped stacks' and crystalline oxides' values were calculated beforehand in the DFT code, with the same PAW files. A threshold shift is the vacuum step of a blank, which is the same stack with a layer of HfO₂, less this stack's.", "check_against_measurements": "This method missed its check: for six elements, differences between mean shifts were 0.32 V off, where 0.25 was allowed and predicting no change gives 0.44. That supports a large change's direction, and not its size. The other quantities are unchecked. No measured shift was compared for Bi.", "limits": "There is no silicon channel, gate metal or fixed charge, and the layer was put at the interface by hand. The potentials have no explicit long-range electrostatics. PET-MAD's energies favour large dipoles more than r²SCAN's do, so it probably exaggerates differences between layers. The slab's free faces can set its gap. The melt's height is fixed by an assumed volume for each oxide, which the added thickness mostly repeats.", "note": "This is one small glass. Its step scatters from glass to glass by 0.6 to 1.2 V, depending on the layer, so only the mean of many is a prediction. A state's shares are as the DFT code divides it among the atoms, and another division would give other shares.", "zero_of_the_shifts": "The blank only adds HfO₂ to HfO₂, which should shift nothing, yet its vacuum step lies 0.26 ± 0.05 V from that of the stack with no layer, for an unknown cause. So the zero of these shifts is unsure by about that much, and those from the blank were mostly more negative than the measured ones.", "threshold_shift_of_all_cells_V": {"mean": -0.673, "standard_error": 0.064, "cells": 128, "mean_from_the_stack_with_no_layer": -0.408}, "r2SCAN": {"vacuum_step_hafnia_less_silica_eV": -0.455, "slab_gap_eV": 3.379, "highest_filled_state_shares": {"O": 0.89, "Si": 0.0, "Hf": 0.04, "Bi": 0.07}, "lowest_empty_state_shares": {"O": 0.45, "Si": 0.0, "Hf": 0.03, "Bi": 0.52}, "threshold_shift_V": -1.544, "largest_force_left_eV_per_angstrom": 0.028, "dopants": {"Bi": {"effective_coordination_number": 3.47, "oxygen_bond_angstrom": 2.164, "share_of_its_oxygens_on_Si": 0.16, "share_of_its_oxygens_on_Hf": 0.58}}, "Si_O_Si_bridges": 46, "oxygens_on_one_Si": 4, "O_O_bonds": 0}, "HSE06_on_that_structure": {"vacuum_step_hafnia_less_silica_eV": -0.48, "slab_gap_eV": 4.125}, "structure_from_the_learned_potentials": {"cell_angstrom": [10.5, 10.5, 30.0], "elements": "O O O O Si O O Si O O O Si O O Si O O Si O O O O O O O O O O Si O Si O Si O O Si O Si O O O O Si O Si O O Si O O Si Si Si O O Si O O O O O Si Si O Si Si O Si Si Si O O O O O O O O O O O Hf Hf O Hf Hf O O O O O O O O O O O O O Hf O Hf O Hf O O O Hf O O O O Hf O O O O O Hf O Hf O Hf Hf Hf Hf Hf Hf Hf Hf O O O Hf Hf O O Hf O O O Hf O Hf O O O Bi O O Bi O Bi O O O Bi Bi O Bi Bi O Bi O", "tags": "10111101010011110011001101001001100010001001010101010111000000010100100111211111222121211122212122222212121112221111221211211111212212222222111211111111111111111111", "positions_angstrom": [[1.248, 1.834, 10.187], [8.316, 8.392, 5.616], [6.046, 4.855, 11.951], [10.492, 2.619, 12.279], [1.167, 1.591, 11.803], [8.744, 6.722, 12.811], [6.318, 6.711, 5.438], [3.969, 2.432, 11.753], [1.421, 1.264, 5.691], [6.501, 0.62, 10.39], [6.534, 1.057, 6.116], [5.37, 5.598, 6.129], [4.622, 9.333, 10.479], [4.547, 5.137, 9.649], [7.814, 10.425, 11.023], [2.606, 1.904, 12.489], [9.181, 1.003, 5.758], [1.27, 0.757, 8.988], [7.652, 9.897, 12.52], [7.912, 3.108, 12.373], [0.269, 9.429, 5.892], [5.67, 9.144, 5.924], [0.695, 5.818, 12.228], [3.243, 7.407, 9.32], [2.613, 5.385, 7.732], [10.392, 8.214, 11.438], [7.86, 4.992, 8.294], [8.038, 2.604, 7.474], [4.646, 5.232, 11.249], [3.978, 0.631, 5.892], [2.709, 4.539, 6.348], [9.357, 6.158, 10.252], [3.686, 8.04, 10.749], [3.137, 3.019, 6.645], [5.168, 0.045, 8.19], [8.206, 8.943, 8.516], [1.233, 9.799, 9.717], [0.126, 0.5, 6.275], [1.202, 4.577, 5.756], [2.591, 0.856, 8.062], [3.56, 6.982, 17.024], [9.595, 8.329, 7.938], [6.825, 8.054, 6.199], [4.359, 6.812, 11.612], [2.78, 1.459, 6.56], [0.827, 0.056, 12.19], [8.992, 4.563, 5.954], [9.916, 6.675, 11.708], [10.44, 6.802, 5.964], [3.598, 4.041, 11.665], [10.389, 5.257, 6.437], [1.064, 9.258, 11.238], [3.793, 6.082, 8.573], [8.927, 1.108, 10.896], [9.276, 3.602, 10.076], [6.452, 3.585, 12.952], [3.939, 5.173, 5.46], [8.042, 10.459, 7.951], [7.034, 8.044, 7.828], [0.086, 0.824, 7.887], [4.993, 6.322, 7.53], [9.786, 8.22, 6.322], [7.77, 4.099, 6.944], [8.14, 9.092, 10.109], [9.235, 4.966, 9.163], [5.056, 0.264, 9.802], [6.305, 4.276, 6.286], [5.329, 0.082, 6.567], [9.087, 2.657, 11.371], [7.97, 1.132, 6.839], [10.423, 5.112, 8.071], [4.139, 1.508, 10.396], [7.504, 8.7, 18.995], [9.937, 7.102, 20.879], [5.78, 7.035, 24.508], [7.399, 1.749, 18.694], [4.671, 3.529, 20.795], [10.014, 5.274, 19.003], [3.167, 5.785, 14.601], [4.662, 7.016, 20.843], [8.543, 1.783, 22.746], [1.823, 8.78, 24.135], [4.409, 0.031, 23.035], [1.965, 0.015, 20.724], [9.656, 3.533, 23.035], [8.687, 6.966, 19.25], [5.821, 5.278, 22.552], [1.956, 3.489, 20.636], [4.667, 0.066, 20.898], [7.232, 3.496, 20.557], [8.222, 7.029, 24.561], [2.97, 0.031, 24.559], [3.294, 5.282, 22.747], [7.498, 5.318, 18.868], [0.529, 7.033, 24.507], [5.324, 0.118, 16.534], [5.78, 3.531, 24.51], [0.572, 8.779, 22.55], [2.97, 3.531, 24.562], [1.822, 5.281, 24.134], [8.221, 0.03, 24.559], [7.075, 8.78, 24.136], [5.128, 8.02, 14.9], [1.823, 1.779, 24.135], [8.72, 3.661, 17.028], [0.571, 5.282, 22.548], [9.924, 10.471, 20.861], [0.816, 8.794, 20.394], [7.2, 6.979, 20.744], [3.293, 1.782, 22.746], [8.545, 8.78, 22.746], [8.542, 5.282, 22.745], [3.406, 0.01, 19.309], [9.953, 3.506, 20.879], [9.925, 1.74, 18.958], [4.837, 5.359, 18.779], [8.221, 3.532, 24.562], [5.821, 1.773, 22.553], [6.108, 5.27, 20.391], [0.57, 1.772, 22.551], [3.398, 3.517, 19.131], [7.208, 0.068, 20.62], [7.073, 1.779, 24.137], [6.106, 8.743, 20.472], [3.405, 7.066, 19.167], [0.884, 5.252, 20.439], [0.813, 1.778, 20.421], [8.76, 3.57, 19.066], [4.408, 3.532, 23.039], [6.123, 1.794, 20.451], [2.97, 7.03, 24.56], [5.821, 8.779, 22.552], [10.03, 8.835, 18.791], [9.659, 0.032, 23.033], [7.073, 5.281, 24.137], [3.293, 8.781, 22.745], [0.53, 3.533, 24.504], [4.408, 7.033, 23.036], [5.78, 0.032, 24.508], [0.529, 0.031, 24.507], [0.144, 5.519, 15.241], [8.672, 0.032, 19.146], [2.315, 1.722, 18.885], [9.659, 7.032, 23.033], [4.79, 8.826, 18.928], [4.834, 1.73, 18.835], [8.818, 7.041, 17.122], [4.784, 5.258, 16.387], [3.909, 3.5, 17.019], [5.337, 2.392, 12.618], [7.043, 7.975, 13.169], [8.332, 10.169, 17.054], [6.008, 2.008, 16.972], [2.458, 8.538, 11.668], [6.472, 3.975, 14.488], [2.33, 5.264, 18.921], [6.336, 8.801, 16.734], [3.11, 7.825, 15.142], [2.284, 8.85, 18.835], [8.607, 5.255, 15.748], [1.398, 4.677, 13.857], [7.868, 8.473, 15.026], [9.66, 8.782, 16.283], [1.94, 7.065, 20.615]]}, "structure_after_r2SCAN": {"cell_angstrom": [10.5, 10.5, 30.0], "elements": "O O O O Si O O Si O O O Si O O Si O O Si O O O O O O O O O O Si O Si O Si O O Si O Si O O O O Si O Si O O Si O O Si Si Si O O Si O O O O O Si Si O Si Si O Si Si Si O O O O O O O O O O O Hf Hf O Hf Hf O O O O O O O O O O O O O Hf O Hf O Hf O O O Hf O O O O Hf O O O O O Hf O Hf O Hf Hf Hf Hf Hf Hf Hf Hf O O O Hf Hf O O Hf O O O Hf O Hf O O O Bi O O Bi O Bi O O O Bi Bi O Bi Bi O Bi O", "tags": "10111101010011110011001101001001100010001001010101010111000000010100100111211111222121211122212122222212121112221111221211211111212212222222111211111111111111111111", "positions_angstrom": [[1.241, 1.831, 10.182], [8.316, 8.392, 5.616], [6.02, 4.807, 11.892], [10.467, 2.586, 12.268], [1.147, 1.57, 11.795], [8.744, 6.707, 12.765], [6.318, 6.711, 5.438], [3.939, 2.392, 11.724], [1.421, 1.264, 5.691], [6.506, 0.661, 10.339], [6.534, 1.057, 6.116], [5.37, 5.598, 6.129], [4.679, 9.302, 10.474], [4.521, 5.111, 9.629], [7.809, 10.459, 10.985], [2.59, 1.862, 12.478], [9.181, 1.003, 5.758], [1.27, 0.757, 8.988], [7.622, 9.964, 12.48], [7.885, 3.066, 12.307], [0.269, 9.429, 5.892], [5.67, 9.144, 5.924], [0.693, 5.76, 12.146], [3.255, 7.421, 9.297], [2.613, 5.385, 7.732], [10.418, 8.184, 11.417], [7.86, 4.992, 8.294], [8.038, 2.604, 7.474], [4.613, 5.198, 11.23], [3.978, 0.631, 5.892], [2.709, 4.539, 6.348], [9.331, 6.174, 10.22], [3.708, 8.033, 10.73], [3.137, 3.019, 6.645], [5.168, 0.045, 8.19], [8.206, 8.943, 8.516], [1.24, 9.792, 9.698], [0.126, 0.5, 6.275], [1.202, 4.577, 5.756], [2.591, 0.856, 8.062], [3.477, 7.066, 16.643], [9.595, 8.329, 7.938], [6.825, 8.054, 6.199], [4.342, 6.782, 11.577], [2.78, 1.459, 6.56], [0.809, 0.032, 12.163], [8.992, 4.563, 5.954], [9.922, 6.645, 11.679], [10.44, 6.802, 5.964], [3.567, 3.997, 11.623], [10.389, 5.257, 6.437], [1.07, 9.24, 11.213], [3.793, 6.082, 8.573], [8.948, 1.104, 10.817], [9.301, 3.602, 10.06], [6.424, 3.534, 12.882], [3.939, 5.173, 5.46], [8.042, 10.459, 7.951], [7.034, 8.044, 7.828], [0.086, 0.824, 7.887], [4.993, 6.322, 7.53], [9.786, 8.22, 6.322], [7.77, 4.099, 6.944], [8.121, 9.096, 10.105], [9.235, 4.966, 9.163], [5.061, 0.252, 9.798], [6.305, 4.276, 6.286], [5.329, 0.082, 6.567], [9.088, 2.641, 11.334], [7.97, 1.132, 6.839], [10.423, 5.112, 8.071], [4.099, 1.456, 10.377], [7.345, 8.745, 18.624], [9.786, 7.174, 20.49], [5.625, 7.088, 24.122], [7.236, 1.815, 18.339], [4.51, 3.585, 20.399], [9.851, 5.326, 18.646], [3.182, 5.792, 14.259], [4.502, 7.079, 20.455], [8.388, 1.837, 22.359], [1.668, 8.834, 23.748], [4.254, 0.085, 22.649], [1.812, 0.074, 20.337], [9.502, 3.587, 22.649], [8.522, 6.999, 18.894], [5.666, 5.332, 22.166], [1.808, 3.541, 20.247], [4.507, 0.121, 20.51], [7.072, 3.553, 20.201], [8.067, 7.083, 24.174], [2.815, 0.085, 24.172], [3.139, 5.335, 22.36], [7.325, 5.362, 18.48], [0.374, 7.087, 24.12], [5.131, 0.164, 16.134], [5.625, 3.584, 24.124], [0.418, 8.833, 22.163], [2.816, 3.584, 24.176], [1.667, 5.334, 23.748], [8.067, 0.084, 24.172], [6.92, 8.834, 23.749], [5.026, 8.104, 14.46], [1.668, 1.832, 23.748], [8.631, 3.694, 16.687], [0.416, 5.335, 22.162], [9.769, 10.518, 20.473], [0.661, 8.855, 20.007], [7.042, 7.026, 20.376], [3.138, 1.836, 22.36], [8.39, 8.834, 22.359], [8.387, 5.336, 22.358], [3.247, 0.07, 18.924], [9.807, 3.552, 20.493], [9.768, 1.786, 18.582], [4.68, 5.438, 18.411], [8.066, 3.586, 24.176], [5.666, 1.827, 22.166], [5.956, 5.322, 20.027], [0.415, 1.826, 22.164], [3.238, 3.558, 18.745], [7.045, 0.124, 20.249], [6.918, 1.833, 23.75], [5.943, 8.798, 20.096], [3.24, 7.129, 18.789], [0.74, 5.307, 20.056], [0.661, 1.832, 20.037], [8.604, 3.614, 18.71], [4.253, 3.586, 22.652], [5.955, 1.851, 20.074], [2.816, 7.084, 24.174], [5.666, 8.832, 22.166], [9.871, 8.912, 18.386], [9.504, 0.086, 22.647], [6.919, 5.334, 23.75], [3.138, 8.835, 22.359], [0.375, 3.587, 24.118], [4.254, 7.087, 22.649], [5.626, 0.086, 24.122], [0.375, 0.085, 24.12], [0.227, 5.586, 15.138], [8.499, 0.105, 18.788], [2.147, 1.782, 18.485], [9.504, 7.085, 22.647], [4.635, 8.895, 18.543], [4.67, 1.775, 18.45], [8.736, 7.062, 16.795], [4.791, 5.351, 16.139], [3.867, 3.569, 16.643], [5.317, 2.34, 12.558], [6.978, 7.985, 12.935], [8.145, 10.245, 16.698], [5.859, 2.047, 16.574], [2.484, 8.554, 11.642], [6.405, 3.921, 14.408], [2.18, 5.317, 18.53], [6.152, 8.869, 16.408], [3.022, 7.834, 14.733], [2.118, 8.909, 18.443], [8.639, 5.313, 15.437], [1.424, 4.633, 13.788], [7.735, 8.448, 14.786], [9.531, 8.852, 16.016], [1.786, 7.125, 20.227]]}, "run_times": ["melt and quench of 2 cells with the learned potential PET-MAD, 64 runs (164 atoms): 2,056 to 6,137 s each on 4 vCPUs (AMD EPYC, Intel Xeon).", "r²SCAN relaxation, 128 runs (164 atoms): 102 to 1,683 s each on 16 vCPUs (AMD EPYC, Intel Xeon).", "HSE06 single point, 4 runs (164 atoms): 392 to 1,036 s each on 16 vCPUs (AMD EPYC, Intel Xeon)."]}